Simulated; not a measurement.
{"formula": "Sr2Eu(PO4)2", "space_group": "R-3m", "property": "orbital make-up of the electronic states", "method": {"name": "r²SCAN, with Löwdin's projections of the states", "program": "our DFT code", "known_error": "In our tests on 61 crystals, our DFT code and VASP agreed within 0.05 eV on a centre and 1 point on a share nine times in ten, but another choice of orbitals often changes a share by 10 to 60% of itself, and typically moves a centre by 0.1 eV, or by 0.3 for an early metal's d and 0.7 for a metal's p."}, "notes": ["Our DFT code projects the states on free atoms' orbitals, made orthogonal by Löwdin's method, and our own script averages over energy, so counts and shares are approximate.", "A shell's centre is the mean energy of the middle 80% of its filled states, over all its element's atoms, and its marks are the means around their 10% and 90% points. Its count includes its share of the bonds, so a formally empty shell has one too.", "Energies are from the valence-band top, and states are counted down to −12 eV. A shell may have gaps between its marks, so its centre is a mean and needn't be a level. Weight in a distant band can pull a mark far out, and the centre too.", "The shares of the highest filled and the lowest empty state are means over any states that are degenerate with them. Those within 0.3 eV can differ, since a flatter band nearby can outweigh that state.", "The empty d shell of Sr is projected on for the shares, and not for the counts.", "The d shells of Sr and Eu are wide enough to take in part of the neighbours' states, so their weight in the filled states can be too high.", "These states are calculated without spin–orbit coupling, which would split Eu 4f.", "The remaining notes are on the crystal's structure and ground state.", "r²SCAN can make the volume of a compound of divalent Eu 5% too small.", "r²SCAN puts europium's filled 4f states too high, so the real gap may be much wider than r²SCAN's.", "r²SCAN can choose the wrong magnetic order, or give one to a crystal that really has none."], "caution": "Some of these results are doubtful; see the notes after them.", "values": {"filled_shells": {"Eu 5d": {"electrons_per_atom": 0.7, "centre_eV": -7.62, "lower_mark_eV": -10.1, "upper_mark_eV": -5.5}, "Eu 4f": {"electrons_per_atom": 7.0, "centre_eV": -0.11, "lower_mark_eV": -0.2, "upper_mark_eV": 0.0}, "P 3p": {"electrons_per_atom": 1.0, "centre_eV": -9.66, "lower_mark_eV": -10.2, "upper_mark_eV": -8.3}, "O 2p": {"electrons_per_atom": 4.9, "centre_eV": -7.24, "lower_mark_eV": -10.0, "upper_mark_eV": -5.4}}, "shares_within_0.3_eV_of_the_valence_band_top_percent": {"Eu 4f": 99, "O 2p": 1}, "shares_within_0.3_eV_of_the_conduction_band_bottom_percent": {"Eu 5d": 23, "O 2p": 3, "Sr 4d": 2, "P 3p": 1, "the rest": 71}, "shares_of_the_highest_filled_state_percent": {"Eu 4f": 98, "O 2p": 2}, "shares_of_the_lowest_empty_state_percent": {"Eu 5d": 21, "P 3p": 1, "O 2p": 1, "Sr 4d": 1, "the rest": 76}, "other_spins_edge_below_the_valence_band_top_eV": 5.01, "other_spins_edge_above_the_conduction_band_bottom_eV": 0.29, "top_and_bottom_have_opposite_spins": false}, "structure": {"cell": {"a": 5.391, "c": 19.838}, "sites": [["Sr", "6c", 0, 0, 0.2067], ["Eu", "3a", 0, 0, 0], ["P", "6c", 0, 0, 0.4068], ["O", "6c", 0, 0, 0.3296], ["O", "18h", 0.156, 0.844, 0.5667]], "relaxed_in": "r²SCAN", "starting_structure": "a calculated one from the Open Quantum Materials Database"}, "ground_state": {"method": "r²SCAN", "program": "our DFT code", "energy_above_hull_meV_per_atom": 12, "magnetic_order": "ferromagnetic", "kind_of_order_is_decided_in_this_method": false}, "notes_on_the_results": {"notes": ["What a shell has below the lowest energy that is counted, as in the 2s bands of N, O and F, is left out, so its count can be short. That limit may run through a band here, so the marks and centres of P 3p may depend on it.", "The rest of the states lies in shells that aren't named, such as most elements' outer s, or in no orbital, as between the atoms. At the conduction-band bottom it is so large that the named shells are a poor description. Most metals' empty p shells aren't projected on, so their neighbours' counts and shares take in part of that weight.", "The remaining notes are on the crystal's structure and ground state.", "The magnetic order is undecided, since the lowest states are too close to rank with confidence.", "The gap depends on the order: in r²SCAN and on the same k-points, another state, with opposed spins and no net moment, has a gap that is 0.12 eV wider."]}, "run_times": {"this_property": ["Our DFT code, r²SCAN single point with density of states, 2 runs (13 atoms, 6×6×6 k-mesh, 12×12×12 k-mesh for the density of states, spin-polarised): 37 to 41 s each on 16 vCPUs (Intel Xeon).", "Of these, the runs added for the analysis of the shells (methods run: r²SCAN) used 11 vCPU-minutes.", "Of these, the runs added for the analysis of the band edges (methods run: r²SCAN) used 9.9 vCPU-minutes.", "A calculation may also rest on runs that weren't added for it."]}}